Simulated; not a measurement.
{"formula": "K2LiCu3F12", "space_group": "C2", "property": "refractive index and optical absorption", "method": {"name": "r²SCAN by independent particles, moved to HSE06's gap, without excitons, local fields, phonons or spin–orbit coupling", "program": "dft", "known_error": "We have no test on magnets, and in our tests on 54 other crystals with direct gaps over 1.2 eV, it missed the refractive index measured below the gap by 3% on average."}, "notes": ["The onsets share the error of HSE06's gap. In our tests on 44 magnetic insulators of 3d metals, HSE06 missed the measured gap, mostly an edge of absorption, by 0.7 eV on average, and was usually too wide.", "The remaining notes are on the crystal's structure and ground state.", "r²SCAN can choose the wrong magnetic order, or give one to a crystal that really has none."], "caution": "Some of these results are doubtful; see the notes after them.", "values": {"refractive_index_at_long_wavelengths": 1.69, "electronic_permittivity": 2.86, "refractive_index_at_589_nm": 1.79, "refractive_index_at_589_nm_by_polarisation": {"at 19° from a": 1.72, "at 54° from c": 1.82, "along b": 1.83}, "birefringence_at_long_wavelengths": 0.059, "birefringence_at_589_nm": 0.114, "abbe_number": 7.0, "onset_of_direct_absorption_at_1_per_μm_eV": 3.07, "onset_above_band_gap_eV": 0.05, "onset_of_direct_absorption_at_10_per_μm_eV": 3.08, "direct_absorption_at_589_nm_per_μm": 0, "efficiency_of_an_ideal_solar_cell_0.5_μm_thick_by_direct_absorption_percent": 3.8}, "structure": {"cell": {"a": 12.087, "b": 7.116, "c": 7.142, "beta": 125.26}, "sites": [["K", "4c", 0.1384, 0, 0.3724], ["Li", "2a", 0, 0.5729, 0], ["Cu", "2b", 0, 0.5845, 0.5], ["Cu", "4c", 0.2497, 0.3323, 0.0031], ["F", "4c", 0.0859, 0.5908, 0.3531], ["F", "4c", 0.1158, 0.7892, 0.68], ["F", "4c", 0.121, 0.3936, 0.6914], ["F", "4c", 0.1277, 0.7843, 0.066], ["F", "4c", 0.1333, 0.3761, 0.085], ["F", "4c", 0.1836, 0.0832, 0.9325]], "relaxed_in": "r²SCAN", "starting_structure": "a calculated one from the Alexandria database"}, "ground_state": {"method": "r²SCAN", "program": "dft", "energy_above_hull_meV_per_atom": 25, "magnetic_order": "antiferromagnetic"}, "notes_on_the_results": {"notes": ["Every transition is moved up by 2.02 eV, which makes the least direct gap 3.07 eV, as in HSE06. The band gap in HSE06 is 3.02 eV, and without phonons nothing is absorbed between the two.", "The transition across r²SCAN's least direct gap is weak: its Kane energy 2|p|²/m is 0.06 eV, as a mean over polarisations. No transition at that point up to 3.0 eV higher has a mean Kane energy of 1 eV. But absorption is strong just above that gap, so the transition across the least direct gap doesn't describe the edge.", "Some polarisation reaches 1 per μm at 3.07 eV, and at 3.20 eV all of them do, a spread of 0.13 eV. The first polarisation lies at 53° from c and the last at 23° from a, 85° apart.", "Up to 10 eV, the mean ε₂, smoothed by 0.1 eV, has peaks of 2.1 at 3.2 eV, 2.2 at 4.1 eV and 3.1 at 5.2 eV.", "Sunlight (AM1.5G) offers 1.7 mA/cm² above the band gap of 3.02 eV, of which a film 500 nm thick on a mirror, with no reflection at its front, absorbs 1.5. With only the radiative loss of a perfect absorber with that gap, a film's efficiency would be 3.8%. That is as uncertain as the absorption near the edge.", "The shift exceeds the gap that it corrects, so the strength of the absorption near the edge is uncertain. Where that absorption is strong, the index is uncertain too, even at long wavelengths. In a magnet one shift for all transitions is crude, and those within an ion's own shell, which colour many such crystals, are missing.", "The remaining notes are on the crystal's structure and ground state.", "The crystal's relaxation began in space group R-3m with 18 atoms in the primitive cell, and didn't keep that symmetry.", "In rougher runs, whose k-points may differ, another magnetic order lies only 0.6 meV per Cu above the one that is given, and has a gap in r²SCAN that is about 0.4 eV narrower.", "A non-collinear magnetic order, of which none was calculated, is likely to be lower.", "Without a U, the gap in r²SCAN of a compound with moments on an open d shell can be several times too narrow."]}, "run_times": {"this_property": ["HSE06 single point with band energies (36 atoms, 18 k-points, bands at 6 k-points, spin-polarised): 82 s on 32 vCPUs (Intel Xeon).", "r²SCAN single point with independent-particle optics (36 atoms, 108 k-points, 270 bands, k·p interpolation between the k-points, spin-polarised): 5.2 min on 16 vCPUs (Intel Xeon).", "r²SCAN single point with independent-particle optics (36 atoms, 108 k-points, 1 k-point for the optics, 46 empty bands, spin-polarised): 2.7 min on 16 vCPUs (Intel Xeon).", "Together these used 2.8 vCPU-hours."]}}